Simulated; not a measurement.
{"formula": "Sr4Al3Ge", "space_group": "Pmm2", "property": "Bader charges", "method": {"name": "r²SCAN, with Bader's analysis of the density", "program": "our DFT code", "known_error": "In our tests on over 100 crystals, our DFT code's and VASP's mean charges of an element differed by 0.01 e in the median, and by about 0.3 e at most, in perchlorates, where our DFT code's match a calculation with all the electrons."}, "notes": ["Sites are numbered by element in the order of the structure's list, and are given only where an element's atoms differ by 0.05 e or more.", "A Bader charge is not an oxidation state: in a salt it's usually smaller, and in an alloy it also counts how the atoms share the space.", "Our own script averages the atoms' charges, and gives any maximum of the density on a bond between two like atoms of a non-metal or metalloid to those atoms.", "Electrons between the atoms, as in an electride, count as an atom's unless the density has a maximum there."], "caution": "The crystal's structure or ground state is in some doubt; see the notes after the results.", "values": {"mean_charges_e": {"Sr": 1.3, "Al": -1.01, "Ge": -2.17}, "charges_of_unlike_sites_e": {"Al1": -1.28, "Al2": -0.46, "Al3": -1.28}, "mean_basin_volumes_Å3": {"Sr": 23.5, "Al": 39.8, "Ge": 45.4}}, "structure": {"cell": {"a": 4.436, "b": 4.83, "c": 12.078}, "sites": [["Sr", "1a", 0, 0, 0], ["Sr", "1b", 0, 0.5, 0.4967], ["Sr", "1c", 0.5, 0, 0.2766], ["Sr", "1d", 0.5, 0.5, 0.788], ["Al", "1a", 0, 0, 0.7001], ["Al", "1b", 0, 0.5, 0.1962], ["Al", "1c", 0.5, 0, 0.5838], ["Ge", "1d", 0.5, 0.5, 0.0724]], "relaxed_in": "r²SCAN", "starting_structure": "a calculated one from the Alexandria database"}, "ground_state": {"method": "r²SCAN", "program": "our DFT code", "energy_above_hull_meV_per_atom": 64, "magnetic_order": "ferromagnetic", "kind_of_order_is_decided_in_this_method": false}, "notes_on_the_results": {"notes": ["The remaining notes are on the crystal's structure and ground state.", "The magnetic order is undecided, since no order with opposed spins was tried. DFT often gives a metal weak moments that the real one lacks, so this one's may not be real."]}, "run_times": {"this_property": ["Our DFT code, r²SCAN single point with Bader charges (8 atoms, 336 k-points, spin-polarised): 45 s on 16 vCPUs (AMD EPYC)."]}}